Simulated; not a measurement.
{"formula": "LaMg2Bi2", "space_group": "P-3m1", "property": "Bader charges", "method": {"name": "r²SCAN+rVV10, with Bader's analysis of the density", "program": "our DFT code", "known_error": "In our tests on over 100 crystals, our DFT code's and VASP's mean charges of an element differed by 0.01 e in the median, and by about 0.3 e at most, in perchlorates, where our DFT code's match a calculation with all the electrons."}, "notes": ["A Bader charge is not an oxidation state: in a salt it's usually smaller, and in an alloy it also counts how the atoms share the space.", "Our own script averages the atoms' charges, and gives any maximum of the density on a bond between two like atoms of a non-metal or metalloid to those atoms.", "Electrons between the atoms, as in an electride, count as an atom's unless the density has a maximum there.", "The values leave out spin–orbit coupling."], "structure": {"cell": {"a": 4.779, "c": 7.701}, "sites": [["La", "1a", 0, 0, 0], ["Mg", "2d", "1/3", "2/3", 0.3634], ["Bi", "2d", "1/3", "2/3", 0.7478]], "relaxed_in": "r²SCAN+rVV10", "starting_structure": "a calculated one from the Alexandria database"}, "values": {"mean_charges_e": {"La": 1.42, "Mg": 1.51, "Bi": -2.22}, "mean_basin_volumes_Å3": {"La": 26.7, "Mg": 8.2, "Bi": 54.7}}, "ground_state": {"method": "r²SCAN+rVV10", "program": "our DFT code", "energy_above_hull_meV_per_atom": 43, "magnetic_order": "none"}, "run_times": {"this_property": ["Our DFT code, r²SCAN+rVV10 single point with Bader charges (5 atoms, 756 k-points): 17 s on 4 vCPUs (AMD EPYC)."]}}